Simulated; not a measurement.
{"formula": "AgGaS2", "space_group": "I-42d", "property": "sound speeds, the Debye temperature, and rough estimates of the thermal conductivity", "method": {"name": "Christoffel's equation for sound, starting from the crystal as relaxed in LDA", "program": "dft", "run_in": "LDA", "by_quantity": ["Debye temperature, longitudinal speed of sound, transverse speed of sound: LDA, from the elastic constants"], "in_general": "The elastic constants, from strained cells in the ground state's own method, give the speeds and the Debye temperature. Cahill's model gives the conductivity of a glass, and Slack's formula a rough one for the crystal, with no scattering calculated and the anharmonicity guessed from Poisson's ratio. In our test on 51 measured crystals, with r²SCAN's elastic constants, Slack's was typically off by a factor of 2.6, either way. The ground state's own program gives the stresses. Our own scripts fit the elastic constants to them, and apply the published formulas."}, "values": {"longitudinal_sound_speed_of_a_polycrystal_in_km/s": 4.78, "shear_sound_speed_of_a_polycrystal_in_km/s": 2.2, "Debye_mean_of_the_sound_speeds_in_km/s": 2.45, "highest_sound_speed_in_any_direction_in_km/s": 5.09, "lowest_sound_speed_in_any_direction_in_km/s": 1.73, "acoustic_impedance_of_a_polycrystal_in_MRayl": 23.6, "Debye_temperature_from_the_elastic_constants_in_K": 268, "least_lattice_thermal_conductivity_at_300_K_by_Cahill's_model_in_W/(m_K)": 0.64, "lattice_thermal_conductivity_at_300_K_by_Slack's_formula_in_W/(m_K)": 1.5}, "structure": {"cell": {"a": 5.576, "c": 10.428}, "sites": [["Ag", "4a", 0, 0, 0], ["Ga", "4b", 0, 0, 0.5], ["S", "8d", 0.2798, 0.25, 0.125]], "relaxed_in": "LDA", "starting_structure": "a measured one from the Crystallography Open Database"}, "notes_on_the_results": {"notes": ["Sound, from the elastic constants by the DFT code's LDA: in a polycrystal 4.78 km/s lengthwise and 2.20 in shear, from a bulk modulus of 81.0 GPa, a shear modulus of 23.9 GPa and a density of 4.95 g/cm³. Its acoustic impedance is 23.6 MRayl.", "The three waves' speeds in km/s are 4.59, 2.81 and 2.45 along a; 4.39, 2.45 and 2.45 along c. Over all directions they range from 1.73 to 5.09.", "Debye temperature: 268 K, from a mean speed of 2.45 km/s, which is over the single crystal's directions and weights the slowest waves most.", "Cahill's model gives 0.64 W/(m K) at 300 K for the conductivity that its lattice would have as a glass, which is roughly the least that it could have.", "Slack's formula gives 1.5 W/(m K) at 300 K, for 8 atoms in the primitive cell and a Grüneisen parameter of 2.27, which is only guessed from Poisson's ratio, 0.37. No scattering of phonons was calculated."]}, "run_times": {"this_calculation": ["LDA relaxation in a fixed cell for the elastic constants, 4 runs (8 atoms, 392 k-points): from 20 s (5 steps) to 84 s (6 steps) on 16 vCPUs (Intel Xeon), summing to 3.5 min.", "LDA relaxation in a fixed cell for the elastic constants (8 atoms, 392 k-points, 1 step): 11 s on 4 vCPUs (Intel Xeon).", "LDA single point for the elastic constants (8 atoms, 392 k-points): 8 s on 4 vCPUs (Intel Xeon).", "Together these used 58 vCPU-minutes."]}}